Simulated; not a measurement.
{"formula": "C15H15N3O2", "space_group": "P-1", "property": "electric field gradients and quadrupole couplings", "method": {"name": "r²SCAN+rVV10", "program": "dft", "known_error": "In our tests on 74 crystals, 83 quadrupole couplings of various elements lay typically 10% from the measured ones, and within 25% four times in five, though small ones can be far off."}, "notes": ["The gradients are for atoms at rest. Vzz is the tensor's principal value of largest size. A coupling is the size of eQVzz/h, for the isotope's tabulated quadrupole moment Q (Stone, IAEA, INDC(NDS)-0833, 2021). A site's number counts its element's sites in the structure's order.", "Our tests had no ²H, and no ¹⁴N in a molecule. Where water or a CH₃, NH₃ or NH₄ group turns, a measured coupling is an average, and can be far smaller."], "caution": "Some of these results are doubtful; see the notes after them.", "structure": {"cell": {"a": 8.091, "b": 8.559, "c": 10.663, "alpha": 93.62, "beta": 108.82, "gamma": 113.53}, "sites": [["C", "2i", 0.0392, 0.4361, 0.1546], ["C", "2i", 0.0363, 0.2034, 0.0103], ["C", "2i", 0.0526, 0.8888, 0.649], ["C", "2i", 0.0538, 0.4686, 0.7948], ["C", "2i", 0.0646, 0.7137, 0.953], ["C", "2i", 0.1516, 0.0599, 0.7337], ["C", "2i", 0.1637, 0.7975, 0.6427], ["C", "2i", 0.2348, 0.266, 0.0786], ["C", "2i", 0.241, 0.5007, 0.2184], ["C", "2i", 0.2395, 0.3562, 0.5123], ["C", "2i", 0.2546, 0.0919, 0.4108], ["C", "2i", 0.3391, 0.4168, 0.1819], ["C", "2i", 0.3465, 0.1306, 0.8121], ["C", "2i", 0.3584, 0.8698, 0.7222], ["C", "2i", 0.4547, 0.0357, 0.811], ["H", "2i", 0.0444, 0.9093, 0.0735], ["H", "2i", 0.0738, 0.1376, 0.7344], ["H", "2i", 0.0955, 0.6708, 0.5749], ["H", "2i", 0.1887, 0.3567, 0.5957], ["H", "2i", 0.2045, 0.9665, 0.4402], ["H", "2i", 0.2147, 0.4526, 0.4559], ["H", "2i", 0.2455, 0.0674, 0.3062], ["H", "2i", 0.3096, 0.1978, 0.0504], ["H", "2i", 0.3177, 0.62, 0.2966], ["H", "2i", 0.2923, 0.6264, 0.9373], ["H", "2i", 0.3949, 0.3943, 0.5536], ["H", "2i", 0.4064, 0.1723, 0.4769], ["H", "2i", 0.4184, 0.2622, 0.8737], ["H", "2i", 0.4426, 0.7988, 0.72], ["H", "2i", 0.496, 0.4691, 0.2297], ["O", "2i", 0.0398, 0.654, 0.3039], ["O", "2i", 0.2439, 0.5229, 0.8595], ["N", "2i", 0.141, 0.1834, 0.4237], ["N", "2i", 0.2646, 0.769, 0.0215], ["N", "2i", 0.3525, 0.9102, 0.1126]], "relaxed_in": "r²SCAN+rVV10", "starting_structure": "a measured one from the Crystallography Open Database"}, "values": {"sites": {"C1": {"Vzz_1e21_V_per_m2": 1.79, "asymmetry": 0.75}, "C2": {"Vzz_1e21_V_per_m2": 2.88, "asymmetry": 0.23}, "C3": {"Vzz_1e21_V_per_m2": -2.74, "asymmetry": 0.93}, "C4": {"Vzz_1e21_V_per_m2": 3.4, "asymmetry": 0.82}, "C5": {"Vzz_1e21_V_per_m2": -2.43, "asymmetry": 0.81}, "C6": {"Vzz_1e21_V_per_m2": 2.41, "asymmetry": 0.51}, "C7": {"Vzz_1e21_V_per_m2": 1.85, "asymmetry": 0.56}, "C8": {"Vzz_1e21_V_per_m2": 3.54, "asymmetry": 0.03}, "C9": {"Vzz_1e21_V_per_m2": 3.27, "asymmetry": 0.16}, "C10": {"Vzz_1e21_V_per_m2": 3.25, "asymmetry": 0.09}, "C11": {"Vzz_1e21_V_per_m2": 3.34, "asymmetry": 0.09}, "C12": {"Vzz_1e21_V_per_m2": 2.91, "asymmetry": 0.05}, "C13": {"Vzz_1e21_V_per_m2": 3.25, "asymmetry": 0.15}, "C14": {"Vzz_1e21_V_per_m2": 3.37, "asymmetry": 0.24}, "C15": {"Vzz_1e21_V_per_m2": -1.84, "asymmetry": 0.4}, "H1": {"Vzz_1e21_V_per_m2": 2.91, "asymmetry": 0.04, "isotope": "2H", "quadrupole_coupling_size_MHz": 0.201, "highest_NQR_line_MHz": 0.152}, "H2": {"Vzz_1e21_V_per_m2": 2.74, "asymmetry": 0.09, "isotope": "2H", "quadrupole_coupling_size_MHz": 0.19, "highest_NQR_line_MHz": 0.146}, "H3": {"Vzz_1e21_V_per_m2": 2.92, "asymmetry": 0.1, "isotope": "2H", "quadrupole_coupling_size_MHz": 0.202, "highest_NQR_line_MHz": 0.157}, "H4": {"Vzz_1e21_V_per_m2": 2.57, "asymmetry": 0.07, "isotope": "2H", "quadrupole_coupling_size_MHz": 0.178, "highest_NQR_line_MHz": 0.137}, "H5": {"Vzz_1e21_V_per_m2": 2.67, "asymmetry": 0.08, "isotope": "2H", "quadrupole_coupling_size_MHz": 0.185, "highest_NQR_line_MHz": 0.142}, "H6": {"Vzz_1e21_V_per_m2": 2.67, "asymmetry": 0.07, "isotope": "2H", "quadrupole_coupling_size_MHz": 0.184, "highest_NQR_line_MHz": 0.141}, "H7": {"Vzz_1e21_V_per_m2": 2.67, "asymmetry": 0.07, "isotope": "2H", "quadrupole_coupling_size_MHz": 0.185, "highest_NQR_line_MHz": 0.141}, "H8": {"Vzz_1e21_V_per_m2": 2.84, "asymmetry": 0.05, "isotope": "2H", "quadrupole_coupling_size_MHz": 0.196, "highest_NQR_line_MHz": 0.15}, "H9": {"Vzz_1e21_V_per_m2": 2.86, "asymmetry": 0.04, "isotope": "2H", "quadrupole_coupling_size_MHz": 0.198, "highest_NQR_line_MHz": 0.15}, "H10": {"Vzz_1e21_V_per_m2": 1.96, "asymmetry": 0.28, "isotope": "2H", "quadrupole_coupling_size_MHz": 0.135, "highest_NQR_line_MHz": 0.111}, "H11": {"Vzz_1e21_V_per_m2": 2.83, "asymmetry": 0.09, "isotope": "2H", "quadrupole_coupling_size_MHz": 0.196, "highest_NQR_line_MHz": 0.151}, "H12": {"Vzz_1e21_V_per_m2": 2.82, "asymmetry": 0.09, "isotope": "2H", "quadrupole_coupling_size_MHz": 0.195, "highest_NQR_line_MHz": 0.15}, "H13": {"Vzz_1e21_V_per_m2": 2.87, "asymmetry": 0.04, "isotope": "2H", "quadrupole_coupling_size_MHz": 0.198, "highest_NQR_line_MHz": 0.15}, "H14": {"Vzz_1e21_V_per_m2": 2.89, "asymmetry": 0.05, "isotope": "2H", "quadrupole_coupling_size_MHz": 0.2, "highest_NQR_line_MHz": 0.152}, "H15": {"Vzz_1e21_V_per_m2": 2.87, "asymmetry": 0.06, "isotope": "2H", "quadrupole_coupling_size_MHz": 0.198, "highest_NQR_line_MHz": 0.152}, "O1": {"Vzz_1e21_V_per_m2": -14.5, "asymmetry": 0.1, "isotope": "17O", "quadrupole_coupling_size_MHz": 8.98, "highest_NQR_line_MHz": 2.69}, "O2": {"Vzz_1e21_V_per_m2": 12.0, "asymmetry": 0.25, "isotope": "17O", "quadrupole_coupling_size_MHz": 7.44, "highest_NQR_line_MHz": 2.21}, "N1": {"Vzz_1e21_V_per_m2": -8.82, "asymmetry": 0.07, "Vzz_axis": "at 89° to its shortest bond (to C)", "isotope": "14N", "quadrupole_coupling_size_MHz": 4.36, "highest_NQR_line_MHz": 3.34}, "N2": {"Vzz_1e21_V_per_m2": -7.56, "asymmetry": 0.32, "Vzz_axis": "at 62° to its shortest bond (to N)", "isotope": "14N", "quadrupole_coupling_size_MHz": 3.74, "highest_NQR_line_MHz": 3.1}, "N3": {"Vzz_1e21_V_per_m2": -11.4, "asymmetry": 0.28, "Vzz_axis": "at 64° to its shortest bond (to N)", "isotope": "14N", "quadrupole_coupling_size_MHz": 5.61, "highest_NQR_line_MHz": 4.6}}}, "ground_state": {"method": "r²SCAN+rVV10", "program": "dft", "energy_above_hull_meV_per_atom": 221, "magnetic_order": "none"}, "notes_on_the_results": {"notes": ["By Löwdin's projections, N1's p orbital along the axis of Vzz holds 1.56 electrons, and the two across it 1.17 each on average; N2's p orbital along the axis of Vzz holds 1.48 electrons, and the two across it 1.14 each on average; N3's p orbital along the axis of Vzz holds 1.57 electrons, and the two across it 1.06 each on average. These counts move charge from anions to cations, so they compare only between sites with like neighbours, and to about 0.03 electron. In our tests such counts followed large changes of a gradient, but not always those of about 10%.", "Where the asymmetry is near 1, Vzz's sign and axis say little.", "The remaining notes are on the crystal's structure and ground state.", "Its volume ends 6% smaller than in the measured structure from which it began. The calculation leaves out thermal and zero-point expansion.", "In our tests on crystals of molecules, so narrow a gap in r²SCAN+rVV10 was typically 25 to 40% narrower than HSE06's, which may itself be too narrow."]}, "run_times": {"this_property": ["r²SCAN+rVV10 single point with electric field gradients (70 atoms, 60 k-points): 46 s on 16 vCPUs (Intel Xeon).", "r²SCAN+rVV10 single point (70 atoms, 60 k-points): 61 s on 16 vCPUs (Intel Xeon).", "Together these used 29 vCPU-minutes."]}}